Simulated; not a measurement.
{"series": "The resistance of the (20-25)[1-210] symmetric tilt boundary in hcp conductors", "what_changes": "the conductor, and with it any crystal structure and the boundary's lowest form, such as which element lies on its plane", "about": "These values are gathered from the members' own records, and the series may have further members that aren't given here. A pair of members is compared in the methods that have both. The methods disagree on it if two put it in opposite orders, each by more than any stated margin, and it's otherwise too close to tell if one is within that margin. Signs are counted likewise. A percentage is null where the mean size is within the margin. Agreement between methods doesn't show that they're right.", "quantities": [{"quantity": "the specific resistance at 300 K, in fΩ m²", "methods_and_checks": [{"for": ["Co (hcp)"], "about": "The resistance leaves out the perfect crystals' ballistic one. In a magnet each spin's resistance is found alone, and the two are combined in parallel. This method missed its lab check. As a share of what measured polycrystals show for each boundary crossed, which is itself uncertain by up to twofold, the median resistance of clean coincidence boundaries was about 90% in Al, 20% in Cu and 20% in Ni. Against less certain measurements it was about 50% in Au and 80% in Mo. Aluminium's coherent twin resisted 9 times as much as in its one measurement, in each of two programs. Earlier studies by this method missed too, as real boundaries in bulk metals resisted more than the calculated ones."}, {"for": ["Hf (hcp)", "Os (hcp)", "Re (hcp)"], "about": "Landauer transmission from plane-wave DFT, in r²SCAN, PBEsol, LAK (the meta-GGA of Lebeda, Aschebrock and Kümmel) and PBEsol+SOC (with spin–orbit coupling), across one flat, ordered boundary that r²SCAN relaxed from potentials' proposals. The resistance leaves out the perfect crystals' ballistic one. This method missed its lab check. As a share of what measured polycrystals show for each boundary crossed, which is itself uncertain by up to twofold, the median resistance of clean coincidence boundaries was about 90% in Al, 20% in Cu and 20% in Ni. Against less certain measurements it was about 50% in Au and 80% in Mo. Aluminium's coherent twin resisted 9 times as much as in its one measurement, in each of two programs. Earlier studies by this method missed too, as real boundaries in bulk metals resisted more than the calculated ones."}, {"for": ["Ru (hcp)", "Ti (hcp)", "Zr (hcp)"], "about": "Landauer transmission from plane-wave DFT, in r²SCAN, PBEsol and LAK (the meta-GGA of Lebeda, Aschebrock and Kümmel), across one flat, ordered boundary that r²SCAN relaxed from potentials' proposals. The resistance leaves out the perfect crystals' ballistic one. This method missed its lab check. As a share of what measured polycrystals show for each boundary crossed, which is itself uncertain by up to twofold, the median resistance of clean coincidence boundaries was about 90% in Al, 20% in Cu and 20% in Ni. Against less certain measurements it was about 50% in Au and 80% in Mo. Aluminium's coherent twin resisted 9 times as much as in its one measurement, in each of two programs. Earlier studies by this method missed too, as real boundaries in bulk metals resisted more than the calculated ones."}], "members": [{"member": "Co (hcp)"}, {"member": "Hf (hcp)", "note": "Few or none of the search's random starts led straight to this form, so a lower one may well exist.", "r²SCAN": 1.64, "PBEsol": 1.77, "LAK": 1.57, "PBEsol+SOC": 1.83}, {"member": "Os (hcp)", "note": "Few or none of the search's random starts led straight to this form, so a lower one may well exist. The bicrystal in which it was searched was distorted even in its grains' middles, so thicker grains may have another form. In the transmission's longer slab r²SCAN leaves a force of 0.22 eV/Å on a relaxed atom.", "r²SCAN": 0.823, "PBEsol": 0.812, "LAK": 0.868, "PBEsol+SOC": 0.852}, {"member": "Re (hcp)", "note": "Few or none of the search's random starts led straight to this form, so a lower one may well exist.", "r²SCAN": 0.892, "PBEsol": 0.844, "LAK": 0.997, "PBEsol+SOC": 1.17}, {"member": "Ru (hcp)", "note": "In the transmission's longer slab r²SCAN leaves a force of 0.19 eV/Å on a relaxed atom.", "r²SCAN": 0.455, "PBEsol": 0.455, "LAK": 0.456}, {"member": "Ti (hcp)", "r²SCAN": 1.5, "PBEsol": 1.52, "LAK": 1.51}, {"member": "Zr (hcp)", "note": "The bicrystal in which it was searched was distorted even in its grains' middles, so thicker grains may have another form.", "r²SCAN": 1.76, "PBEsol": 1.91, "LAK": 1.68}]}]}